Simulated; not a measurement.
{"formula": "CsAuS3", "space_group": "C2/c", "property": "Mössbauer parameters", "of": {"nucleus": "197Au"}, "method": {"name": "r²SCAN+rVV10", "program": "dft", "known_error": "Those of linear gold(I) were 11 to 38% too small, and those of square-planar gold(III) up to 1.9 mm/s off, most of all where the measured one is near zero."}, "notes": ["Spin–orbit coupling is left out, which can move the gradients at and beside Au. In our tests it moved some heavy elements' by next to nothing, and Bi's in Bi₂Se₃ by over half.", "The line was fitted to shifts from −1.47 to +2.45 mm/s, so one outside that range may be further off.", "The remaining notes are on the crystal's structure and ground state.", "The gap in r²SCAN+rVV10 is typically 20 to 30% too narrow, by our tests."], "values": {"sites": {"Au": {"isomer_shift_mm_per_s": null, "quadrupole_splitting_mm_per_s": -5.96, "Vzz_1e21_V_per_m2": -56.0, "asymmetry": 0.15, "Vzz_axis": "towards a neighbouring S"}}}, "structure": {"cell": {"a": 6.199, "b": 13.442, "c": 7.346, "beta": 113.18}, "sites": [["Cs", "4e", 0, 0.1466, 0.25], ["Au", "4e", 0, 0.4197, 0.25], ["S", "4e", 0, 0.814, 0.25], ["S", "8f", 0.2289, 0.4072, 0.07]], "relaxed_in": "r²SCAN+rVV10", "starting_structure": "a calculated one, made by putting other elements into a structure from the Materials Project or the Crystallography Open Database and relaxing it with the learned potential PET-OMat"}, "ground_state": {"method": "r²SCAN+rVV10", "program": "dft", "energy_above_hull_meV_per_atom": 0, "magnetic_order": "none"}, "notes_on_the_results": {"notes": ["The parameters are for atoms at rest. Velocities are for the γ ray of 77.3 keV. The splitting has the sign of eQVzz, for the ground level's tabulated quadrupole moment Q of +547 mb (Stone, IAEA, INDC(NDS)-0833, 2021).", "At Au the isomer shift comes out as +3.79 mm/s.", "By Löwdin's projections in the DFT code, Au's d orbitals hold 9.62 electrons, and dxy + dx²−y² − (dxz + dyz)/2 − dz² is +0.26, with z along the axis of Vzz. These counts move charge from anions to cations, so they compare only between sites with like neighbours, and to about 0.03 electron. A positive imbalance makes Vzz more positive, but uneven p orbitals, which aren't counted, often outweigh it.", "The isomer shift is against a source in Pt, from the density at the nucleus by a straight line that is fitted to the measured shifts of 12 sites. It misses those by nearly a fifth of their range, so the shift isn't given as a value."]}, "run_times": {"this_property": ["r²SCAN+rVV10 single point with electric field gradients (10 atoms, 180 k-points): 26 s on 4 vCPUs (Intel Xeon).", "r²SCAN+rVV10 single point (10 atoms, 180 k-points): 8 s on 16 vCPUs (Intel Xeon).", "Together these used 3.9 vCPU-minutes."]}}